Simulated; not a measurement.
{"formula": "InAs", "space_group": "F-43m", "property": "a calculation that gave no result", "of": {"calculation": "band gap's change with temperature"}, "method": {"name": "the non-adiabatic theory of Allen, Heine and Cardona, with r²SCAN's electrons and harmonic phonons from displaced atoms in a supercell", "program": "dft"}, "caution": "The crystal's structure or ground state is in some doubt; see the notes after the results.", "structure": {"cell": {"a": 6.083}, "sites": [["In", "4a", 0, 0, 0], ["As", "4c", 0.25, 0.25, 0.25]], "relaxed_in": "r²SCAN+rVV10", "starting_structure": "a measured one from the Crystallography Open Database"}, "ground_state": {"method": "r²SCAN+rVV10", "program": "dft", "energy_above_hull_meV_per_atom": 0, "magnetic_order": "none"}, "notes_on_the_results": {"notes": ["The long polar waves need the crystal's Born charges, which couldn't be had. In r²SCAN the least direct gap is under 0.3 eV, which is too small for us to rely on the response to a field.", "The remaining notes are on the crystal's structure and ground state.", "In r²SCAN+rVV10, a gap as narrow as this crystal's is often half the real one, or less."]}, "run_times": {"this_calculation": ["r²SCAN single point (2 atoms, 9×9×9 k-mesh): 1 s on 4 vCPUs (Intel Xeon).", "r²SCAN DFPT permittivity and Born charges with their ground state (2 atoms, 9×9×9 k-mesh, 12×12×12 k-mesh for the field's response in a reduced basis): 43 s on 4 vCPUs (Intel Xeon).", "The learned potential PET-OMAD, relaxation, and quasi-harmonic phonons in supercells (2-atom unit cell): 28 s on 4 vCPUs (AMD EPYC).", "r²SCAN+rVV10 single point, 7 runs (2 atoms, 9×9×9 k-mesh): 3 to 9 s each on 4 vCPUs (Intel Xeon), summing to 39 s.", "r²SCAN+rVV10 single point with band energies, 7 runs (2 atoms): from 4 s (7×7×7 k-mesh, bands at 83 k-points) to 9 s (9×9×9 k-mesh, bands at 132 k-points) on 4 vCPUs (Intel Xeon), summing to 46 s.", "The learned potential PET-MAD, relaxation, and quasi-harmonic phonons in supercells (2-atom unit cell): 28 s on 4 vCPUs (Intel Xeon).", "Together these used 12 vCPU-minutes."]}}